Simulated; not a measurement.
{"formula": "ZrPd3", "space_group": "P6_3/mmc", "property": "optical response and colour of a metal", "method": {"name": "r²SCAN", "program": "dft", "known_error": "In our tests on 21 metals, its reflectance near 633 nm missed the measured one by 4 percentage points in the median, but by 19 to 28 in copper, TiN and AuAl₂, and in an earlier test by 38 in VN."}, "notes": ["The spectrum is that of independent particles, without local fields or spin–orbit coupling. The free electrons' damping isn't calculated, but taken as 0.1 eV. The transitions between bands are smeared by 0.1 eV, and their lifetimes, which would smooth peaks and dips, are left out.", "A reflectance is a flat surface's at normal incidence, and the colour is that of its mirror reflection in daylight. They and ε are means over polarisations. The film is free-standing and has that mean ε, and the sunlight is AM1.5G. The sphere is far smaller than the wavelength, and a value for a range is a mean over photon energy.", "The lowest plasmon is taken as the first energy at which ε₁ rises through zero with an ε₂ under 2, or under 5 if that zero is sharp. The strongest peak of energy loss can lie far higher. Over 8 eV ε₁ often grazes zero, so the plasmon can be many eV wide, and another zero could have counted. Its energy hasn't been tested against measurement."], "structure": {"cell": {"a": 5.643, "c": 9.282}, "sites": [["Zr", "2a", 0, 0, 0], ["Zr", "2c", "1/3", "2/3", 0.25], ["Pd", "6g", 0.5, 0, 0], ["Pd", "6h", 0.8304, 0.6608, 0.25]], "relaxed_in": "r²SCAN", "starting_structure": "a measured one from the Crystallography Open Database"}, "values": {"unscreened_plasma_energy_of_free_electrons_eV": 2.93, "least_unscreened_plasma_energy_over_polarisations_eV": 2.78, "polarisation_of_plasmon_and_onset": "along c", "lowest_plasmon_eV": 9.67, "interband_onset_eV": null, "reflectance_percent": {"450 nm": 62, "550 nm": 61, "633 nm": 57, "650 nm": 56}, "permittivity_at_633_nm": {"ε1": 27, "ε2": 31}, "interband_ε2": {"0.5 eV": 11, "0.75 eV": 8.2, "1 eV": 12, "1.25 eV": 17, "1.5 eV": 19, "2 eV": 32, "3 eV": 25, "5 eV": 10}, "colour_CIELAB": {"L*": 82, "a*": -3, "b*": -1, "C*": 3}, "sunlight_absorbed_by_an_opaque_piece_percent": 45, "daylight_through_a_10_nm_film_percent": 9, "width_of_hyperbolic_range_eV": 0.0, "absorption_of_a_small_sphere_in_water_um2_per_um3": {"400 to 700 nm": 7.0, "700 to 1350 nm": 1.9}, "mean_interband_ε2_from_800_to_2500_nm": 13}, "ground_state": {"method": "r²SCAN", "program": "dft", "energy_above_hull_meV_per_atom": 0, "magnetic_order": "none"}, "notes_on_the_results": {"notes": ["The free electrons' plasma energy is 2.93 eV (2.8 across c and 3.2 along c). The plasmon is given for light polarised along c, where the crystal conducts best. That polarisation's ε₁ first rises through zero at 0.68 eV, but with an ε₂ of 16 that is too damped to count as a plasmon. The lowest zero that is sharp, or has little loss, is the plasmon at 9.67 eV.", "Up to 8 eV, the mean ε₂ of the transitions between bands has a local peak of 45 at 2.3 eV. For light polarised along c, the ε₂ of the transitions between bands is already over 1 at 0.3 eV, the lowest energy that is looked at, so no onset is given. A clear window, in which it stays under 1 just above the plasmon, is looked for only where the plasmon lies under 5 eV.", "The absorption of a small sphere of it in water has no strong, clear peak between 0.5 and 5 eV, but rises to 51 μm² per μm³ by 5 eV. The sphere's plasmon needs ε₁ near −3.5 and a small ε₂.", "From 2.42 eV to 2.64 eV, ε₁ is negative for one polarisation and positive for another, and that is the widest of several such stretches. But to count as hyperbolic it has to be larger in size than ε₂ in both, and no such range is 0.05 eV wide. Within that stretch it comes nearest at 2.50 eV, where ε is 4.2 + 38i across c and −3.9 + 38i along c."]}, "run_times": {"this_property": ["r²SCAN single point with independent-particle optics (16 atoms, 320 k-points, 157 empty bands): 41 min on 4 vCPUs (AMD EPYC)."]}}